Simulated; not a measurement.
{"formula": "Al2SnTe", "space_group": "I-42d", "property": "Mössbauer parameters", "of": {"nucleus": "119Sn"}, "method": {"name": "r²SCAN+rVV10", "program": "dft", "known_error": "In our tests its isomer shifts missed 27 measured ones by 0.12 mm/s on average, and its splittings were typically a quarter off, and too large for tin(II)."}, "notes": ["The parameters are for atoms at rest. Velocities are for the γ ray of 23.87 keV. The splitting has the sign of eQVzz, for the excited level's tabulated quadrupole moment Q of −132 mb (Stone, IAEA, INDC(NDS)-0833, 2021).", "The isomer shift is against CaSnO₃ or SnO₂, from the density at the nucleus by a straight line that is fitted to the measured shifts of 27 sites. How well it ranks similar crystals hasn't been tested.", "Spin–orbit coupling is left out, which can move the gradients at and beside Sn and Te. In our tests it moved some heavy elements' by next to nothing, and Bi's in Bi₂Se₃ by over half.", "The remaining notes are on the crystal's structure and ground state.", "The gap in r²SCAN+rVV10 is typically 20 to 30% too narrow, by our tests.", "With spin–orbit coupling a gap in r²SCAN+rVV10 is usually too narrow, so it needn't be nearer the real one than the gap without."], "values": {"sites": {"Sn": {"isomer_shift_mm_per_s": 1.74, "quadrupole_splitting_mm_per_s": 0.06, "Vzz_1e21_V_per_m2": -0.78, "asymmetry": 0, "Vzz_axis": "along c"}}}, "structure": {"cell": {"a": 6.21, "c": 12.451}, "sites": [["Al", "8d", 0.2336, 0.25, 0.125], ["Sn", "4a", 0, 0, 0], ["Te", "4b", 0, 0, 0.5]], "relaxed_in": "r²SCAN+rVV10", "starting_structure": "a calculated one from the Alexandria database"}, "ground_state": {"method": "r²SCAN+rVV10", "program": "dft", "energy_above_hull_meV_per_atom": 82, "magnetic_order": "none"}, "notes_on_the_results": {"notes": ["By Löwdin's projections, Sn's valence shell holds 1.22 s and 3.03 p electrons, of which the p orbital along the axis of Vzz holds 1.01 electrons, and the two across it 1.01 each on average. These counts move charge from anions to cations, so they compare only between sites with like neighbours, and to about 0.03 electron. In our tests an imbalance of under 0.2 electron followed the gradient poorly. In a few test crystals an s electron was worth about +3.6 mm/s of shift, and a p electron −0.4."]}, "run_times": {"this_property": ["r²SCAN+rVV10 single point with electric field gradients (8 atoms, 144 k-points): 18 s on 4 vCPUs (AMD EPYC).", "r²SCAN+rVV10 single point (8 atoms, 144 k-points): 23 s on 4 vCPUs (AMD EPYC).", "Together these used 2.7 vCPU-minutes."]}}